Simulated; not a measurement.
{"formula": "Sr4La2Sb3O2", "space_group": "I4/mmm", "property": "orbital make-up of the electronic states", "method": {"name": "r²SCAN+rVV10, with Löwdin's projections of the states", "program": "our DFT code", "known_error": "In our tests on 61 crystals, our DFT code and VASP agreed within 0.05 eV on a centre and 1 point on a share nine times in ten, but another choice of orbitals often changes a share by 10 to 60% of itself, and typically moves a centre by 0.1 eV, or by 0.3 for an early metal's d and 0.7 for a metal's p."}, "notes": ["Our DFT code projects the states on free atoms' orbitals, made orthogonal by Löwdin's method, and our own script averages over energy, so counts and shares are approximate.", "A shell's centre is the mean energy of the middle 80% of its filled states, over all its element's atoms, and its marks are the means around their 10% and 90% points. Its count includes its share of the bonds, so a formally empty shell has one too.", "What a shell has below the lowest energy that is counted, as in the 2s bands of N, O and F, is left out, so its count can be short.", "Energies are from the Fermi level, and states are counted down to −12 eV, or −17 for Sb 5s. A shell may have gaps between its marks, so its centre is a mean and needn't be a level. Weight in a distant band can pull a mark far out, and the centre too.", "Densities of states are of both spins, and are converged to about 5%, except beside narrow peaks and in dips. Those at the Fermi level are averaged over about 0.1 eV, so beside a steep edge they take in its tail.", "The rest of the states lies in shells that aren't named, such as most elements' outer s, or in no orbital, as between the atoms. Most metals' empty p shells aren't projected on, so their neighbours' counts and shares take in part of that weight.", "The empty d shell of Sr is projected on for the shares, and not for the counts.", "The d shells of Sr and La are wide enough to take in part of the neighbours' states, so their weight in the filled states and at the Fermi level can be too high.", "The f shell of La is empty in the free atom, so its count is mixed in from other states, and its weight in the filled states and at the Fermi level depends much on the projection.", "These states are calculated without spin–orbit coupling, which would split Sb 5p."], "values": {"filled_shells": {"La 5d": {"electrons_per_atom": 1.8, "centre_eV": -3.11, "lower_mark_eV": -7.2, "upper_mark_eV": -0.2}, "La 4f": {"electrons_per_atom": 0.2, "centre_eV": -3.01, "lower_mark_eV": -5.4, "upper_mark_eV": -0.4}, "Sb 5s": {"electrons_per_atom": 1.7, "centre_eV": -9.6, "lower_mark_eV": -9.8, "upper_mark_eV": -9.4}, "Sb 5p": {"electrons_per_atom": 4.5, "centre_eV": -2.73, "lower_mark_eV": -3.6, "upper_mark_eV": -2.1}, "O 2p": {"electrons_per_atom": 5.1, "centre_eV": -5.1, "lower_mark_eV": -5.6, "upper_mark_eV": -4.5}}, "states_at_the_fermi_level_per_eV_per_atom": 0.37, "mean_states_per_eV_per_atom_in_ranges_from_the_fermi_level": {"−1.5 to 0 eV": 0.061, "−0.3 to 0 eV": 0.23, "0 to 0.3 eV": 0.53, "0 to 1.5 eV": 1.49}, "shares_at_the_fermi_level_percent": {"La 5d": 61, "Sr 4d": 19, "La 4f": 7, "Sb 5p": 4, "O 2p": 2, "the rest": 6}, "states_at_the_fermi_level_per_eV_per_atom_of_its_element": {"Sr 4d": 0.2, "La 5d": 1.25, "La 4f": 0.14, "Sb 5s": 0.002, "Sb 5p": 0.052, "O 2p": 0.051}}, "structure": {"cell": {"a": 4.917, "c": 26.419}, "sites": [["Sr", "8g", 0, 0.5, 0.0842], ["La", "4e", 0, 0, 0.3056], ["Sb", "2a", 0, 0, 0], ["Sb", "4e", 0, 0, 0.1785], ["O", "4e", 0, 0, 0.3931]], "relaxed_in": "r²SCAN+rVV10", "starting_structure": "a calculated one from the Alexandria database"}, "ground_state": {"method": "r²SCAN+rVV10", "program": "our DFT code", "energy_above_hull_meV_per_atom": 61, "magnetic_order": "none"}, "notes_on_the_results": {"notes": ["Within 1.5 eV of the Fermi level the density of states, per eV and atom and averaged over about 0.1 eV, is highest (6.00) at the upper end of that range. Unaveraged, it is under 0.002, as in a gap or a very light band, from about −1.58 to −1.03 eV."]}, "run_times": {"this_property": ["Our DFT code, r²SCAN+rVV10 single point with density of states, 2 runs (11 atoms, 8×8×8 k-mesh, 14×14×14 k-mesh for the density of states): 38 to 53 s each on 16 vCPUs (AMD EPYC).", "Of these, the runs added for the analysis of the shells (methods run: r²SCAN+rVV10) used 14 vCPU-minutes.", "Of these, the runs added for the analysis of the Fermi level (methods run: r²SCAN+rVV10) used 10 vCPU-minutes.", "A calculation may also rest on runs that weren't added for it."]}}